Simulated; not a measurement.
{"formula": "AuIn4S3", "space_group": "Pmmn", "property": "Bader charges", "method": {"name": "r²SCAN+rVV10, with Bader's analysis of the density", "program": "our DFT code", "known_error": "In our tests on over 100 crystals, our DFT code's and VASP's mean charges of an element differed by 0.01 e in the median, and by about 0.3 e at most, in perchlorates, where our DFT code's match a calculation with all the electrons."}, "notes": ["Sites are numbered by element in the order of the structure's list, and are given only where an element's atoms differ by 0.05 e or more.", "A Bader charge is not an oxidation state: in a salt it's usually smaller, and in an alloy it also counts how the atoms share the space.", "Our own script averages the atoms' charges, and gives any maximum of the density on a bond between two like atoms of a non-metal or metalloid to those atoms.", "Electrons between the atoms, as in an electride, count as an atom's unless the density has a maximum there.", "The values leave out spin–orbit coupling."], "values": {"mean_charges_e": {"Au": -0.84, "In": 0.97, "S": -1.01}, "charges_of_unlike_sites_e": {"In1": 1.09, "In2": 0.7, "In3": 1.05, "S1": -1.05, "S2": -1.0}, "mean_basin_volumes_Å3": {"Au": 31.4, "In": 20.7, "S": 26.5}}, "structure": {"origin_choice": 2, "cell": {"a": 5.536, "b": 7.83, "c": 8.949}, "sites": [["Au", "2a", 0.25, 0.25, 0.096], ["In", "2a", 0.25, 0.25, 0.7995], ["In", "2b", 0.25, 0.75, 0.9258], ["In", "4e", 0.25, 0.0537, 0.3513], ["S", "2b", 0.25, 0.75, 0.2447], ["S", "4e", 0.25, 0.5127, 0.6306]], "relaxed_in": "r²SCAN+rVV10", "starting_structure": "a calculated one from the Alexandria database"}, "ground_state": {"method": "r²SCAN+rVV10", "program": "our DFT code", "energy_above_hull_meV_per_atom": 122, "magnetic_order": "none"}, "notes_on_the_results": {"notes": ["The remaining notes are on the crystal's structure and ground state.", "The crystal's relaxation began in space group Pmn2_1 with 16 atoms in the primitive cell, and ended within 0.03 Å of the higher symmetry of space group Pmmn."]}, "run_times": {"this_property": ["Our DFT code, r²SCAN+rVV10 single point with Bader charges (16 atoms, 240 k-points): 21 s on 16 vCPUs (AMD EPYC)."]}}